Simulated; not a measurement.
{"formula": "Mg2NiO4", "space_group": "Imma", "property": "electric field gradients and quadrupole couplings", "method": {"name": "r²SCAN+U (U = 2.4 eV on Ni)", "program": "our DFT code", "known_error": "In our tests on 74 crystals, none a known magnet or with a U, 83 quadrupole couplings lay typically 10% from the measured ones, but small ones can be far off, and in four salts with nearly degenerate d orbitals Fe's Mössbauer splittings were mostly 1.6 to 3 times too large."}, "notes": ["The gradients are for atoms at rest. Vzz is the tensor's principal value of largest size. A coupling is the size of eQVzz/h, for the isotope's tabulated quadrupole moment Q (Stone, IAEA, INDC(NDS)-0833, 2021). A site's number counts its element's sites in the structure's order.", "The gradient at Ni is less sure than the known error says. In our repeats of gradients over 0.3 × 10²¹ V/m² that passed our other checks, our DFT code's and VASP's sizes differed by over a quarter at 17 of 48 sites of Ni and 12 of 44 of Ir, against 4% of all others.", "The remaining notes are on the crystal's structure and ground state.", "In a compound of low-spin Fe, Co or Ni without moments, the gap in r²SCAN+U can be too wide as well as too narrow."], "values": {"sites": {"Mg1": {"Vzz_1e21_V_per_m2": 2.38, "asymmetry": 0.34, "Vzz_axis": "at 82° to its shortest bond (to O)", "isotope": "25Mg", "quadrupole_coupling_size_MHz": 11.5, "highest_NQR_line_MHz": 3.36}, "Mg2": {"Vzz_1e21_V_per_m2": 1.12, "asymmetry": 0.66, "Vzz_axis": "along b", "isotope": "25Mg", "quadrupole_coupling_size_MHz": 5.4, "highest_NQR_line_MHz": 1.51}, "Ni": {"Vzz_1e21_V_per_m2": -8.11, "asymmetry": 0.15, "isotope": "61Ni", "quadrupole_coupling_size_MHz": 31.8, "highest_NQR_line_MHz": 15.9}, "O1": {"Vzz_1e21_V_per_m2": -13.3, "asymmetry": 0.29, "isotope": "17O", "quadrupole_coupling_size_MHz": 8.23, "highest_NQR_line_MHz": 2.43}, "O2": {"Vzz_1e21_V_per_m2": 13.8, "asymmetry": 0.01, "isotope": "17O", "quadrupole_coupling_size_MHz": 8.52, "highest_NQR_line_MHz": 2.56}}}, "structure": {"cell": {"a": 5.778, "b": 5.806, "c": 8.367}, "sites": [["Mg", "4a", 0, 0, 0], ["Mg", "4e", 0, 0.25, 0.6069], ["Ni", "4c", 0.25, 0.25, 0.25], ["O", "8h", 0, 0.0339, 0.2494], ["O", "8i", 0.2349, 0.25, 0.0271]], "relaxed_in": "r²SCAN+U (U = 2.4 eV on Ni)", "starting_structure": "a guess, made by putting other elements into another crystal's structure, and relaxing or resizing it with learned potentials"}, "ground_state": {"method": "r²SCAN+U", "program": "our DFT code", "energy_above_hull_meV_per_atom": 95, "magnetic_order": "none"}, "run_times": {"this_property": ["Our DFT code, r²SCAN+U single point with electric field gradients (14 atoms, 300 k-points): 15 s on 4 vCPUs (AMD EPYC)."]}}